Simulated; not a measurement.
{"formula": "CsK2AsS4", "space_group": "I-42m", "property": "effective masses", "method": {"name": "r²SCAN+rVV10 without spin–orbit coupling or phonons, as the bare bands' conductivity masses, averaged over each edge's carriers at 300 K", "program": "The DFT code and BoltzTraP2 26.3.1", "known_error": "We have no test on bands as narrow as its holes', whose masses depend strongly on the functional, and whose real carriers often hop as small polarons, while in our tests the electrons' masses of 12 semiconductors were 8% off HSE06's."}, "notes": ["A carrier's mass is the harmonic mean over directions.", "The distance to the next band is the least at one k-point, among the states within 0.1 eV of the edge.", "Spin–orbit coupling splits a degenerate valence top, and can make the holes' density-of-states mass lighter.", "Coordinates of k are in the reciprocal axes of the conventional cell.", "The remaining notes are on the crystal's structure and ground state.", "The gap in r²SCAN+rVV10 is typically 20 to 30% too narrow, by our tests."], "structure": {"cell": {"a": 7.789, "c": 8.631}, "sites": [["Cs", "2a", 0, 0, 0], ["K", "4d", 0, 0.5, 0.25], ["As", "2b", 0, 0, 0.5], ["S", "8i", 0.1648, 0.1648, 0.3616]], "relaxed_in": "r²SCAN+rVV10", "starting_structure": "a calculated one from the Alexandria database"}, "values": {"electron_mass_mₑ": 0.96, "electron_masses_by_direction_mₑ": {"in the ab plane": 1.1, "along c": 0.82}, "electron_density_of_states_mass_mₑ": 0.93, "effective_density_of_conduction_states_at_300_K_per_cm3": 2.2e+19, "conduction_bottom_at": "zone-boundary point k = (0, 0, 1)", "distance_to_the_next_conduction_band_eV": 2.14, "hole_mass_mₑ": 5.4, "hole_masses_by_direction_mₑ": {"in the ab plane": 5.6, "along c": 5.0}, "hole_density_of_states_mass_mₑ": 7.5, "effective_density_of_valence_states_at_300_K_per_cm3": 5.2e+20, "valence_top_at": "zone-boundary point k = (0, 0, 1)", "distance_to_the_next_valence_band_eV": 0.0}, "ground_state": {"method": "r²SCAN+rVV10", "program": "dft", "energy_above_hull_meV_per_atom": 69, "magnetic_order": "none"}, "notes_on_the_results": {"notes": ["Two bands meet at the valence top, to within 5 meV."]}, "run_times": {"this_property": ["r²SCAN+rVV10 single point with band energies, 2 runs (8 atoms, 32 k-points): 20 s (bands at 27 k-points) and 31 s (bands at 55 k-points) on 4 vCPUs (Intel Xeon).", "r²SCAN+rVV10 single point with band energies, 3 runs (8 atoms, 32 k-points): from 19 s to 28 s (both of those: bands at 320 k-points) on 16 vCPUs (Intel Xeon), summing to 70 s.", "BoltzTraP2, band interpolation and Boltzmann transport (8 atoms, 5 bands, 196 irreducible k-points): 4 s on 4 vCPUs (AMD EPYC).", "Together these used 22 vCPU-minutes."]}}